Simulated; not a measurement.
{"formula": "Sc4PdGa3", "space_group": "Pmm2", "property": "orbital make-up of the electronic states", "method": {"name": "r²SCAN, with Löwdin's projections of the states", "program": "our DFT code", "known_error": "In our tests on 61 crystals, our DFT code and VASP agreed within 0.05 eV on a centre and 1 point on a share nine times in ten, but another choice of orbitals often changes a share by 10 to 60% of itself, and typically moves a centre by 0.1 eV, or by 0.3 for an early metal's d and 0.7 for a metal's p."}, "notes": ["Our DFT code projects the states on free atoms' orbitals, made orthogonal by Löwdin's method, and our own script averages over energy, so counts and shares are approximate.", "A shell's centre is the mean energy of the middle 80% of its filled states, over all its element's atoms, and its marks are the means around their 10% and 90% points. Its count includes its share of the bonds, so a formally empty shell has one too.", "Energies are from the Fermi level, and states are counted down to −12 eV, or −17 for Sc 3d, Ga 4s and Ga 4p. A shell may have gaps between its marks, so its centre is a mean and needn't be a level. Weight in a distant band can pull a mark far out, and the centre too.", "Densities of states are of both spins, and are converged to about 5%, except beside narrow peaks and in dips. Those at the Fermi level are averaged over about 0.1 eV, so beside a steep edge they take in its tail.", "The rest of the states lies in shells that aren't named, such as most elements' outer s, or in no orbital, as between the atoms. Most metals' empty p shells aren't projected on, so their neighbours' counts and shares take in part of that weight.", "The d shell of Sc is wide enough to take in part of the neighbours' states, so its weight in the filled states and at the Fermi level can be too high."], "values": {"filled_shells": {"Sc 3d": {"electrons_per_atom": 1.8, "centre_eV": -1.65, "lower_mark_eV": -5.0, "upper_mark_eV": -0.2}, "Pd 4d": {"electrons_per_atom": 9.2, "centre_eV": -3.7, "lower_mark_eV": -4.3, "upper_mark_eV": -2.7}, "Ga 4s": {"electrons_per_atom": 1.2, "centre_eV": -6.52, "lower_mark_eV": -8.6, "upper_mark_eV": -2.8}, "Ga 4p": {"electrons_per_atom": 2.6, "centre_eV": -2.36, "lower_mark_eV": -5.9, "upper_mark_eV": -0.6}}, "states_at_the_fermi_level_per_eV_per_atom": 0.6, "mean_states_per_eV_per_atom_in_ranges_from_the_fermi_level": {"−1.5 to 0 eV": 0.61, "−0.3 to 0 eV": 0.6, "0 to 0.3 eV": 0.73, "0 to 1.5 eV": 0.8}, "shares_at_the_fermi_level_percent": {"Sc 3d": 69, "Ga 4p": 18, "Pd 4d": 2, "Ga 4s": 1, "the rest": 10}, "states_at_the_fermi_level_per_eV_per_atom_of_its_element": {"Sc 3d": 0.83, "Pd 4d": 0.11, "Ga 4s": 0.015, "Ga 4p": 0.28}}, "structure": {"cell": {"a": 3.513, "b": 4.195, "c": 10.48}, "sites": [["Sc", "1a", 0, 0, 0], ["Sc", "1b", 0, 0.5, 0.3056], ["Sc", "1c", 0.5, 0, 0.5166], ["Sc", "1d", 0.5, 0.5, 0.7975], ["Pd", "1a", 0, 0, 0.7346], ["Ga", "1b", 0, 0.5, 0.5722], ["Ga", "1c", 0.5, 0, 0.2312], ["Ga", "1d", 0.5, 0.5, 0.0774]], "relaxed_in": "r²SCAN", "starting_structure": "a calculated one from the Alexandria database"}, "ground_state": {"method": "r²SCAN", "program": "our DFT code", "energy_above_hull_meV_per_atom": 22, "magnetic_order": "none"}, "notes_on_the_results": {"notes": ["Within 1.5 eV of the Fermi level the density of states, per eV and atom and averaged over about 0.1 eV, is highest (0.93) at +1.00 eV. Within 1.5 eV of the Fermi level it is lowest (0.40) at −1.30 eV."]}, "run_times": {"this_property": ["Our DFT code, r²SCAN single point with density of states (8 atoms, 360 k-points, 2,128-point k-mesh for the density of states): 39 s on 16 vCPUs (AMD EPYC)."]}}